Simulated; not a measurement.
{"formula": "Ba2ZnIn7", "space_group": "P-4m2", "property": "electric field gradients and quadrupole couplings", "method": {"name": "r²SCAN", "program": "dft", "known_error": "In our tests on 74 crystals, 83 quadrupole couplings of various elements lay typically 10% from the measured ones, and within 25% four times in five, though small ones can be far off."}, "notes": ["The gradients are for atoms at rest. Vzz is the tensor's principal value of largest size. A coupling is the size of eQVzz/h, for the isotope's tabulated quadrupole moment Q (Stone, IAEA, INDC(NDS)-0833, 2021). A site's number counts its element's sites in the structure's order.", "Spin–orbit coupling is left out, which can move the gradients at and beside In. In our tests it moved some heavy elements' by next to nothing, and Bi's in Bi₂Se₃ by over half."], "caution": "Some of these results are doubtful; see the notes after them.", "values": {"sites": {"Ba": {"Vzz_1e21_V_per_m2": 3.28, "asymmetry": 0.49, "isotope": "137Ba", "quadrupole_coupling_size_MHz": 18.7, "highest_NQR_line_MHz": 9.74}, "Zn": {"Vzz_1e21_V_per_m2": -3.56, "asymmetry": 0.0, "isotope": "67Zn", "quadrupole_coupling_size_MHz": 10.5, "highest_NQR_line_MHz": 3.15}, "In1": {"Vzz_1e21_V_per_m2": -8.3, "asymmetry": 0.0, "Vzz_axis": "along c", "isotope": "115In", "quadrupole_coupling_size_MHz": 155, "highest_NQR_line_MHz": 25.8}, "In2": {"Vzz_1e21_V_per_m2": -9.61, "asymmetry": 0.0, "Vzz_axis": "along c", "isotope": "115In", "quadrupole_coupling_size_MHz": 179, "highest_NQR_line_MHz": 29.9}, "In3": {"Vzz_1e21_V_per_m2": -9.96, "asymmetry": 0.0, "Vzz_axis": "along c", "isotope": "115In", "quadrupole_coupling_size_MHz": 186, "highest_NQR_line_MHz": 31.0}, "In4": {"Vzz_1e21_V_per_m2": -3.35, "asymmetry": 0.06, "Vzz_axis": "along c (towards a neighbouring In)", "isotope": "115In", "quadrupole_coupling_size_MHz": 62.6, "highest_NQR_line_MHz": 10.4}, "In5": {"Vzz_1e21_V_per_m2": -0.74, "asymmetry": 0.59, "Vzz_axis": "at right angles to c", "isotope": "115In", "quadrupole_coupling_size_MHz": 13.8, "highest_NQR_line_MHz": 2.23}}}, "structure": {"cell": {"a": 4.92, "c": 12.024}, "sites": [["Ba", "2g", 0, 0.5, 0.2432], ["Zn", "1a", 0, 0, 0], ["In", "1b", 0.5, 0.5, 0], ["In", "1c", 0.5, 0.5, 0.5], ["In", "1d", 0, 0, 0.5], ["In", "2g", 0, 0.5, 0.6383], ["In", "2g", 0, 0.5, 0.8749]], "relaxed_in": "r²SCAN", "starting_structure": "a calculated one from the Alexandria database"}, "ground_state": {"method": "r²SCAN", "program": "dft", "energy_above_hull_meV_per_atom": 20, "magnetic_order": "none"}, "notes_on_the_results": {"notes": ["At In4, a coarser mesh of k-points changes the gradient by 7%.", "At In5, a coarser mesh of k-points changes the gradient by 7%.", "By Löwdin's projections, In1's p orbital along the axis of Vzz holds 0.77 electrons, and the two across it 0.72 each on average; In2's p orbital along the axis of Vzz holds 0.75 electrons, and the two across it 0.60 each on average; In3's p orbital along the axis of Vzz holds 0.75 electrons, and the two across it 0.60 each on average. These counts move charge from anions to cations, so they compare only between sites with like neighbours, and to about 0.03 electron. In our tests an imbalance of under 0.2 electron followed the gradient poorly.", "At Ba and Zn, a coarser mesh of k-points may change the gradient by up to a quarter, or by 0.04 × 10²¹ V/m² where it is small."]}, "run_times": {"this_property": ["r²SCAN single point with electric field gradients, 2 runs (10 atoms): 16 s (648 k-points) and 24 s (1,352 k-points) on 16 vCPUs (AMD EPYC).", "r²SCAN single point (10 atoms, 294 k-points): 40 s on 4 vCPUs (AMD EPYC).", "Together these used 13 vCPU-minutes."]}}